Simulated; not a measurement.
{"title": "SnH₂* → Sn* + H₂(g), bridging neighbouring atoms of two dimers in one row (Ge and Ge) on otherwise H-covered Si(001)-2×1, with its top layer of Ge", "sort": "elimination from an adsorbed fragment", "process": "epitaxy on Si from the vapour, or its doping, pretreatment or contamination", "equation": "SnH₂* → Sn* + H₂(g)", "surface": "H-covered Si(001)-2×1, with its top layer of Ge: rows of dimers, eight to a cell. Each dangling bond bears H, except at the reacting site. The site is neighbouring atoms of two dimers in one row (Ge and Ge), which the group bridges. In the equation, * marks a group on the surface.", "series": [{"series": "elimination from an adsorbed fragment, as the reaction changes (crystal: Si; face: (001)-2×1; cover of the other sites: H; top layers: with its top layer of Ge; bridging neighbouring atoms of two dimers in one row (Ge and Ge))", "what_changes": "the reaction", "here": "SnH₂* → Sn* + H₂(g)"}, {"series": "elimination from an adsorbed fragment, as the top layers change (reaction: SnH₂* → Sn* + H₂(g); crystal: Si; face: (001)-2×1; cover of the other sites: H; site: neighbouring atoms of two dimers in one row, bridged)", "what_changes": "the top layers", "here": "with its top layer of Ge, bridging neighbouring atoms of two dimers in one row (Ge and Ge)"}, {"series": "elimination from an adsorbed fragment, as the site changes (reaction: SnH₂* → Sn* + H₂(g); crystal: Si; face: (001)-2×1; cover of the other sites: H; top layers: with its top layer of Ge)", "what_changes": "the site", "here": "bridging neighbouring atoms of two dimers in one row (Ge and Ge)"}, {"series": "elimination from an adsorbed fragment, as the cover of the other sites changes (reaction: SnH₂* → Sn* + H₂(g); crystal: Si; face: (001)-2×1; top layers: with its top layer of Ge; bridging neighbouring atoms of two dimers in one row (Ge and Ge))", "what_changes": "the cover of the other sites", "here": "H"}], "method": {"slab": "The slab has 7 atomic layers, and was built at the bulk's r²SCAN+rVV10 lattice constants. Its lowest two layers are held, as is the underside's ending of H. The top's reconstruction and cover were chosen, and weren't tested against others. For this record DFT relaxed all but the 64 held atoms of the slab's 161 (SnGe₁₆Si₉₆H₄₈), in a periodic cell of 15.37 by 15.37 Å at 90° (2.36 nm²) that is 27.5 Å high.", "dft": "Plane-wave PAW DFT in our DFT code, with a cutoff of 510 eV (around which the plane waves fade out), the single k-point (0.25, 0.25), Gaussian smearing of 0.02 eV and a dipole correction. Each gas is one molecule in a box, at the same cutoff. Structures were converged on r²SCAN+rVV10's own forces, to 0.03 eV/Å unless a doubt says otherwise, by our optimiser, in which a learned potential only chooses the next point. Each energy is then a single point with a search for lower electronic states, magnetic ones included. The values in HSE06-D3(BJ), rev-vdW-DF2 and RPBE are such single points on r²SCAN+rVV10's structures, and not those methods' own minima or saddles. RPBE has no dispersion term, so can put a state that dispersion binds, as it does a large adsorbed molecule, far too high.", "search": "Paths were searched with the potential PET-MAD (PET-MAD-S 1.6, learned from r²SCAN without spin), with D3(BJ) added. From 2 choices of reacting atoms it relaxed 112 poses with the bonds half made, tried to climb from 20 of them to saddles, and drove the bonds from 10 other starts, and found 9 paths, repeats included. 2 of the lowest paths were then tried in DFT. The record gives one that runs downhill from the gas if there is one, and otherwise the lowest, preferring those without side reactions. Each saddle has a negative curvature in DFT, and was followed down on both sides. A lower path, or another reaction altogether, may exist.", "clusters": "A value “on a cluster” is the slab's in HSE06-D3(BJ), plus the named method's less HSE06-D3(BJ)'s on H8Ge2SiSn, which is cut from each structure around the reacting atoms, with H on its 6 cut bonds. A gas is its own cluster. Those runs are our DFT code's, all-electron and scalar-relativistic, with the functionals in x2c-TZVPPall with added diffuse functions, and with no counterpoise correction. CCSD(T) is on restricted Hartree–Fock orbitals, with a frozen core and frozen natural orbitals, in x2c-TZVPPall, and MP2 adds the step to x2c-QZVPPall with diffuse functions, without extrapolating. Whatever the cluster leaves out, such as most of a molecule's binding by dispersion, stays the hybrid's. As a test of the cut, the change from r²SCAN+rVV10 to HSE06-D3(BJ) in the barrier differs by 0.02 eV between cluster and slab, or 1% of that value.", "zero_point_terms": "They are harmonic, from the vibrations of 5 atoms at and around the reacting bonds, with all the others held. Each is for r²SCAN+rVV10's own states, and needn't suit a method whose value is between others.", "warnings": "The optimiser's points go through the program's interface for dynamics, which can warn of a trajectory's energy whenever the search jumps to an unrelated structure. A real change of electronic state at a given structure shows against its single point, and is then listed as a doubt."}, "known_errors": ["This sort of step hasn't been checked against measurements. Where 17 of our saddles' energies from the gas were set against experiments, mostly for small molecules on silicon and metals, r²SCAN+rVV10 was off by 0.38 eV on average (70% of their mean size), and too low in 16. On the same structures the error was 0.30 eV (55%) in rev-vdW-DF2, 0.28 eV (51%) in RPBE.", "In 94 random steps of this kind, a second search with two to four times the tries found a path more than 0.1 eV lower, or one with no barrier, in 6, where barriers averaged 1.0 eV. Six slower ones hadn't ended, and neither search can find a mechanism that wasn't among its routes.", "On our structures, mostly of non-metals, VASP's single points repeated 133 of r²SCAN+rVV10's barriers to 0.008 eV on average (1% of their mean size), and 159 reaction energies to 0.012 eV (1%). A finer k-mesh moved such values by under 0.01 eV on average (under 1%), and by 0.17 eV at most.", "Energies are electronic ones, extrapolated to no smearing, with no zero-point, thermal or entropy terms and no spin–orbit coupling. They hold for this slab and coverage, and the slab's size wasn't varied for this case."], "reacting_bonds": {"site_and_mechanism": "the group's H leaves with one of its own H atoms", "bonds_to_form": ["H160–H161"], "bonds_to_break": ["Sn159–H160", "Sn159–H161"]}, "outcome": "One saddle was found on the path.", "values": [{"quantity": "barrier", "definition": "The energy of the saddle less that of the surface before the step.", "eV": {"r²SCAN+rVV10": 1.55, "CCSD(T) on a cluster": 1.68, "HSE06-D3(BJ)": 1.66, "rev-vdW-DF2": 1.38, "RPBE": 1.49, "ωB97M-V on a cluster": 1.83}, "agreement": "The slab's 3 methods with dispersion span 0.28 eV, or 18% of r²SCAN+rVV10's value.", "zero_point_term_to_add_eV": {"r²SCAN+rVV10": -0.09}}, {"quantity": "reverse barrier", "definition": "The energy of the saddle less that of the path's end.", "eV": {"r²SCAN+rVV10": 1.11, "CCSD(T) on a cluster": 1.37, "HSE06-D3(BJ)": 1.24, "rev-vdW-DF2": 1.19, "RPBE": 1.3, "ωB97M-V on a cluster": 1.39}, "agreement": "The slab's 3 methods with dispersion span 0.13 eV, or 12% of r²SCAN+rVV10's value.", "zero_point_term_to_add_eV": {"r²SCAN+rVV10": -0.08}}, {"quantity": "reaction energy", "definition": "The energy of the products apart less that of the surface before the step. It's negative where the step releases energy. The surface after was relaxed from this path's end, and may not be in its lowest form.", "eV": {"r²SCAN+rVV10": 0.51, "CCSD(T) on a cluster": 0.4, "HSE06-D3(BJ)": 0.55, "rev-vdW-DF2": 0.22, "RPBE": 0.1, "ωB97M-V on a cluster": 0.58}, "agreement": "The slab's 3 methods with dispersion agree on the sign, and span 0.33 eV, or 65% of r²SCAN+rVV10's value. RPBE, without dispersion, has the same sign as r²SCAN+rVV10.", "zero_point_term_to_add_eV": {"r²SCAN+rVV10": -0.08}}, {"quantity": "reaction energy to the lowest product found", "definition": "The same equation's energy, to the lowest product of a separate search over sites and conformers, which a learned potential proposed and DFT relaxed. No path to that product was calculated. This case's series take this value. Its route or site, before it relaxed: the group's H leaves with one of its own H atoms. In it Sn159 is bonded to Ge15, Ge11 and Si27.", "eV": {"r²SCAN+rVV10": 0.11, "HSE06-D3(BJ)": 0.12, "rev-vdW-DF2": -0.13, "RPBE": -0.14}, "agreement": "The slab's 3 methods with dispersion disagree on the sign, and span 0.25 eV, or 227% of r²SCAN+rVV10's value. RPBE, without dispersion, has the opposite sign to r²SCAN+rVV10."}, {"quantity": "reaction energy before anything leaves", "definition": "The energy of the path's end less that of the surface before the step.", "eV": {"r²SCAN+rVV10": 0.44, "CCSD(T) on a cluster": 0.31, "HSE06-D3(BJ)": 0.41, "rev-vdW-DF2": 0.19, "RPBE": 0.18, "ωB97M-V on a cluster": 0.44}, "agreement": "The slab's 3 methods with dispersion agree on the sign, and span 0.25 eV, or 57% of r²SCAN+rVV10's value. RPBE, without dispersion, has the same sign as r²SCAN+rVV10.", "zero_point_term_to_add_eV": {"r²SCAN+rVV10": -0.01}}, {"quantity": "desorption energy of what leaves", "definition": "The energy of the products apart less that of the path's end. It includes the surface's relaxation afterwards, and no barrier to it was searched for.", "eV": {"r²SCAN+rVV10": 0.07, "CCSD(T) on a cluster": 0.09, "HSE06-D3(BJ)": 0.14, "rev-vdW-DF2": 0.04, "RPBE": -0.08, "ωB97M-V on a cluster": 0.14}, "agreement": "The slab's 3 methods with dispersion agree on the sign, and span 0.10 eV. RPBE, without dispersion, has the opposite sign to r²SCAN+rVV10.", "zero_point_term_to_add_eV": {"r²SCAN+rVV10": -0.07}}], "rate_constants": {"about": "log₁₀ of rates in s⁻¹ over one saddle at one site, by harmonic transition-state theory. Each takes its method's energies, and r²SCAN+rVV10's quantum vibrations of the atoms that the zero-point terms cover, with those under 50 cm⁻¹ raised to that. The spread is that of the methods with dispersion. It isn't the whole error, since tunnelling, other paths, anharmonic motion and the other atoms' entropy are left out. None is given where a barrier is too low for the theory, or from a molecule that the method binds by under 3kT. They haven't been checked against measurements, and aren't rates of growth or etching.", "tables": [{"of": "From the surface before the step over the saddle.", "rates": [{"celsius": 400, "log10_per_second": {"r²SCAN+rVV10": 2.3, "CCSD(T) on a cluster": 1.3, "HSE06-D3(BJ)": 1.5, "rev-vdW-DF2": 3.6, "RPBE": 2.8, "ωB97M-V on a cluster": 0.2}, "spread_in_decades": 3.4}, {"celsius": 600, "log10_per_second": {"r²SCAN+rVV10": 4.9, "CCSD(T) on a cluster": 4.1, "HSE06-D3(BJ)": 4.2, "rev-vdW-DF2": 5.9, "RPBE": 5.2, "ωB97M-V on a cluster": 3.2}, "spread_in_decades": 2.7}, {"celsius": 800, "log10_per_second": {"r²SCAN+rVV10": 6.5, "CCSD(T) on a cluster": 5.9, "HSE06-D3(BJ)": 6.0, "rev-vdW-DF2": 7.3, "RPBE": 6.8, "ωB97M-V on a cluster": 5.2}, "spread_in_decades": 2.1}, {"celsius": 1000, "log10_per_second": {"r²SCAN+rVV10": 7.6, "CCSD(T) on a cluster": 7.1, "HSE06-D3(BJ)": 7.2, "rev-vdW-DF2": 8.3, "RPBE": 7.9, "ωB97M-V on a cluster": 6.5}, "spread_in_decades": 1.8}]}]}, "states": {"about": "All of these are r²SCAN+rVV10's, unless a key names another method. An atom's number is its place in the cell, and a bonded neighbour is any atom within about 1.3 times the sum of the covalent radii, which at a saddle can be a mere contact. Energies count from the surface before the step, with any arriving gas far away. An imaginary wavenumber is from DFT's curvature along a direction that the optimiser's model gave, so its size is a lower limit. Stiff vibrations are the harmonic ones above 1300 cm⁻¹, of the atoms around the reacting bonds alone. Bader's charges are left out where their basins were doubtful, and on a slab with covalent bonds between like atoms, where their signs can mislead. Löwdin's are on another scale, and are too positive by the electrons that their orbitals miss, as their mean shows. A slab's gap and edges are those of the whole thin slab at its k-points, surface states and underside included, so they aren't the material's own. Those points omit Γ, so they can overstate even the slab's gap, and serve only to compare states. Where a molecule has no bound empty level, its LUMO is a state of its box. The dipole is the whole cell's, and is positive where its positive end is on top.", "in_order": [{"state": "the surface before the step", "is": "a minimum", "energy_eV": 0.0, "lengths_Å": {"H160–H161": 2.79, "Sn159–H160": 1.72, "Sn159–H161": 1.72}, "stiff_vibrations_per_cm": [1842, 1868], "bonded_neighbours_Å": {"Sn159": "H160 1.72, H161 1.72, Ge15 2.68, Ge11 2.68", "H160": "Sn159 1.72", "H161": "Sn159 1.72"}, "loewdin_charges_e": {"Sn159": 0.48, "H160": -0.09, "H161": -0.09, "mean of all atoms": 0.04}, "gap_eV": {"r²SCAN+rVV10": 1.96, "HSE06-D3(BJ)": 2.41}, "band_edges_from_the_vacuum_eV": {"r²SCAN+rVV10": {"highest_filled": -5.24, "lowest_empty": -3.28}, "HSE06-D3(BJ)": {"highest_filled": -5.47, "lowest_empty": -3.06}}, "dipole_e_Å": 0.29}, {"state": "the path's start", "is": "a minimum", "energy_eV": 0.0, "lengths_Å": {"H160–H161": 2.79, "Sn159–H160": 1.72, "Sn159–H161": 1.72}}, {"state": "the saddle", "is": "a saddle", "energy_eV": 1.55, "lengths_Å": {"H160–H161": 1.39, "Sn159–H160": 1.92, "Sn159–H161": 1.78}, "angles_deg": {"Sn159–H160–H161": 63, "Sn159–H161–H160": 73}, "imaginary_wavenumber_per_cm": 1223, "stiff_vibrations_per_cm": [1306, 1644], "bonded_neighbours_Å": {"Sn159": "H161 1.78, H160 1.92, Ge11 2.75, Ge15 2.75", "H160": "Sn159 1.92", "H161": "Sn159 1.78"}, "loewdin_charges_e": {"Sn159": 0.21, "H160": -0.02, "H161": 0.02, "mean of all atoms": 0.04}, "gap_eV": {"r²SCAN+rVV10": 1.57, "HSE06-D3(BJ)": 1.99}, "dipole_e_Å": 0.28}, {"state": "the path's end", "is": "a minimum", "energy_eV": 0.44, "lengths_Å": {"H160–H161": 0.75, "Sn159–H160": 2.71, "Sn159–H161": 2.65}, "stiff_vibrations_per_cm": [4254], "bonded_neighbours_Å": {"Sn159": "Ge11 2.74, Ge15 2.74", "H160": "H161 0.75", "H161": "H160 0.75"}, "loewdin_charges_e": {"Sn159": 0.35, "H160": 0.06, "H161": 0.06, "mean of all atoms": 0.04}, "gap_eV": {"r²SCAN+rVV10": 1.27, "HSE06-D3(BJ)": 1.67}, "dipole_e_Å": 0.47}, {"state": "the surface after the step", "is": "a minimum", "bonded_neighbours_Å": {"Sn159": "Ge15 2.72, Ge11 2.72"}, "loewdin_charges_e": {"Sn159": 0.36, "mean of all atoms": 0.04}, "gap_eV": {"r²SCAN+rVV10": 1.03, "HSE06-D3(BJ)": 1.41}, "band_edges_from_the_vacuum_eV": {"r²SCAN+rVV10": {"highest_filled": -4.86, "lowest_empty": -3.83}, "HSE06-D3(BJ)": {"highest_filled": -5.04, "lowest_empty": -3.63}}, "dipole_e_Å": 0.41}, {"state": "the leaving gas", "is": "a molecule of H₂", "lengths_Å": {"H160–H161": 0.74}, "stiff_vibrations_per_cm": [4431], "bonded_neighbours_Å": {"H160": "H161 0.74", "H161": "H160 0.74"}, "loewdin_charges_e": {"H160": 0.04, "H161": 0.04, "mean of all atoms": 0.04}, "homo_lumo_gap_eV": {"r²SCAN+rVV10": 10.91, "HSE06-D3(BJ)": 11.49}}]}, "structures": {"about": "Positions in Å of the reacting groups and the atoms that hold them, with the vacuum along +z. The slab is periodic in its plane, so two bonded atoms may be printed a cell apart. The minima and saddles are r²SCAN+rVV10's.", "the path's start": "Ge11 8.34 7.83 15.05; Ge15 8.34 11.39 15.05; Sn159 7.50 9.61 16.87; H160 5.78 9.61 16.95; H161 8.12 9.61 18.47", "the saddle": "Ge11 8.32 7.82 15.02; Ge15 8.32 11.40 15.02; Sn159 7.62 9.61 16.99; H160 5.95 9.60 16.05; H161 5.90 9.61 17.44", "the path's end": "Ge11 8.29 7.83 15.09; Ge15 8.29 11.39 15.09; Sn159 8.23 9.61 17.17; H160 5.54 9.61 16.95; H161 5.64 9.61 17.70"}, "run_times": ["relaxations with the learned potential PET-MAD and D3(BJ) (161 atoms): 33 s on 8 vCPUs (AMD EPYC).", "search for the step's paths with the learned potential PET-MAD and D3(BJ) (161 atoms): 3,556 s on 16 vCPUs (AMD EPYC).", "r²SCAN+rVV10 relaxation in our DFT code, with the learned potential PET-MAD choosing the steps, 3 runs (159 to 161 atoms): 56 to 111 s each on 16 vCPUs (AMD EPYC, Intel Xeon).", "r²SCAN+rVV10 single point in our DFT code, with a search for lower electronic states, 7 runs (159 to 161 atoms): 150 to 1,087 s each on 16 vCPUs (AMD EPYC, AMD EPYC 9755, Intel Xeon).", "r²SCAN+rVV10 search for saddles and their ends in our DFT code, with the learned potential PET-MAD choosing the steps (161 atoms): 1,655 s on 16 vCPUs (Intel Xeon).", "search for the lowest product with the learned potential PET-MAD and D3(BJ) (161 atoms): 116 s on 16 vCPUs (Intel Xeon).", "r²SCAN+rVV10 relaxation of a molecule in our DFT code, with the learned potential PET-MAD choosing the steps (2 atoms): 41 s on 8 vCPUs (Intel Xeon).", "r²SCAN+rVV10 single point of a molecule in our DFT code, with a search for lower electronic states (2 atoms): 71 s on 8 vCPUs (Intel Xeon).", "rev-vdW-DF2 single point in our DFT code, with a search for lower electronic states, 2 runs (159 to 161 atoms): 94 to 193 s each on 16 vCPUs (AMD EPYC, AMD EPYC 9755).", "RPBE single point in our DFT code, with a search for lower electronic states, 2 runs (159 to 161 atoms): 103 to 193 s each on 16 vCPUs (AMD EPYC, AMD EPYC 9755).", "HSE06-D3(BJ) single point in our DFT code, with a search for lower electronic states (159 atoms): 25 s on one H100.", "ωB97M-V single point in our DFT code, with a search for lower electronic states (159 atoms): 88 s on one H100.", "rev-vdW-DF2 single point of a molecule in our DFT code, with a search for lower electronic states (2 atoms): 32 s on 8 vCPUs (Intel Xeon).", "RPBE single point of a molecule in our DFT code, with a search for lower electronic states (2 atoms): 18 s on 8 vCPUs (Intel Xeon).", "HSE06-D3(BJ) single point of a molecule in our DFT code, with a search for lower electronic states (2 atoms): 33 s on 8 vCPUs (Intel Xeon).", "HSE06-D3(BJ) single point in our DFT code, with a search for lower electronic states (161 atoms): 1,668 s on 16 vCPUs (Intel Xeon).", "rev-vdW-DF2 single points on 3 structures in our DFT code, with a search for lower electronic states (161 atoms): 429 s on 16 vCPUs (Intel Xeon).", "RPBE single points on 3 structures in our DFT code, with a search for lower electronic states (161 atoms): 752 s on 16 vCPUs (Intel Xeon).", "HSE06-D3(BJ) single points on 3 structures in our DFT code, with a search for lower electronic states (161 atoms): 5,196 s on 16 vCPUs (Intel Xeon).", "r²SCAN+rVV10 force constants by finite differences in our DFT code, 4 runs (159 to 161 atoms): 592 to 2,643 s each on 16 vCPUs (Intel Xeon).", "r²SCAN+rVV10 force constants by finite differences in our DFT code (2 atoms): 72 s on 8 vCPUs (Intel Xeon).", "single points of a molecule or a capped cluster in HSE06-D3(BJ), ωB97M-V, r²SCAN+rVV10, in a triple-zeta basis, in our DFT code, 5 runs (2 to 12 atoms): 4 to 21 s each on 8 vCPUs (AMD EPYC).", "CCSD(T) of a molecule or a capped cluster in a triple-zeta basis, with MP2 in a quadruple-zeta one, in our DFT code, 4 runs (10 to 12 atoms): 39 to 213 s each on 16 vCPUs (Intel Xeon).", "CCSD(T) of a molecule or a capped cluster in a triple-zeta basis, with MP2 in a quadruple-zeta one, in our DFT code (2 atoms): 3 s on 8 vCPUs (AMD EPYC)."]}